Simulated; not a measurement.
{"formula": "AlSb", "space_group": "P6_3mc", "property": "self-trapping of a carrier as a small polaron", "of": {"carrier": "electron"}, "method": {"name": "r²SCAN+rVV10 supercell at one k-point, searched from several distortions in PBEsol, with the carrier's self-interaction avoided by taking its energy from an orbital of the distorted, neutral cell and its forces from a run with a twentieth of it", "program": "VASP 6.6.1, with our DFT code for the permittivities", "known_error": "In 34 cases in oxides and halides, of which only three were free holes, it agreed with measurement on whether a carrier traps itself."}, "notes": ["A starting distortion around a single atom was calculated for Al, and for no other element.", "The values leave out spin–orbit coupling.", "The remaining notes are on the crystal's structure and ground state.", "The gap in r²SCAN+rVV10 is typically 20 to 30% too narrow, by our tests.", "With spin–orbit coupling a gap in r²SCAN+rVV10 is usually too narrow, so it needn't be nearer the real one than the gap without."], "values": {"trapping_energy_eV": 0.0}, "structure": {"cell": {"a": 4.339, "c": 7.156}, "sites": [["Al", "2b", "1/3", "2/3", 0], ["Sb", "2b", "1/3", "2/3", 0.3736]], "relaxed_in": "r²SCAN+rVV10", "starting_structure": "a calculated one from the Materials Project"}, "ground_state": {"method": "r²SCAN+rVV10", "program": "our DFT code", "energy_above_hull_meV_per_atom": 7, "magnetic_order": "none"}, "notes_on_the_results": {"notes": ["The supercell has 48 atoms, and its images lie 11.2 Å apart. In that cell, at one mean-value k-point, away from Γ, VASP relaxed one starting distortion with PBEsol, in which it never bound the electron, and then that one with r²SCAN+rVV10. In r²SCAN+rVV10, at that k-point, the undistorted cell's lowest empty orbital is 57% on Al and 43% on Sb, counting only what lies within spheres about the atoms, which would miss much of it if it is s-like.", "No self-trapped electron was found. From the likeliest starting structure it spread too far to count as localised in both functionals, even when the forces that it exerts on the atoms were artificially increased. So the trapping energy is given as 0. A large polaron, wider than the cell, isn't ruled out.", "The remaining notes are on the crystal's structure and ground state.", "The crystal lies 7 meV per atom above another structure of this formula, a measured one (COD 9008832) in space group F-43m."]}, "run_times": {"this_property": ["Our DFT code, r²SCAN single point, 2 runs (4 atoms): 5 s (108 k-points) and 6 s (486 k-points) on 4 vCPUs (AMD EPYC).", "Our DFT code, r²SCAN single point with band energies, 2 runs (4 atoms, 108 k-points): 5 s (bands at 23 k-points) and 8 s (bands at 64 k-points) on 4 vCPUs (AMD EPYC).", "Our DFT code, r²SCAN DFPT Γ-point phonons, permittivity and Born charges with their ground state (4 atoms, 245 k-points, 600-point k-mesh for the density and further k-points of its own for the field's response): 1.9 min on 4 vCPUs (Intel Xeon)."]}}